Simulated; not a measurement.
{"material": "amorphous Hf₄₄Y₃₁Al₂₅ oxide", "family": "amorphous high-κ oxides", "design": {"base": "Hf", "second": "Y", "second_percent": 31, "third": "Al", "third_percent": 25, "fourth": null, "fourth_percent": 0, "nitrogen": 0}, "nominal_atomic_percent": {"Al": 9.19, "Hf": 16.18, "O": 63.24, "Y": 11.4}, "method": "One cell of this glass, which learned potentials quenched from the melt and DFT then relaxed. One cell's values scatter about the glass's. Springs kept the hot anions from pairing. So fast a quench leaves more disorder than a real glass has, and the composition may really crystallise or unmix. VASP then calculated the cells in r²SCAN+rVV10 at one k-point, without spin. A cell counts as relaxed if no force is over 0.15 eV/Å. A learned potential proposes how the ions follow a strain or a field, and directions in which it slides are pinned. That can leave one cell's modulus a fifth too high. The moduli are Voigt's averages, an upper bound. Neighbours are counted within 1.32 times the cation's usual distance to its three nearest anions, and their means are over the cations. The mean bond length averages each kind of bond's median. The formation energy is from the elements' crystals and molecules, whose runs had their own cutoff and k-meshes, with no correction. The electrons' responses are plain r²SCAN's. The spectrum is of independent electrons on a finer mesh, with the empty bands raised by HSE06's shift. Tauc's line is fitted where α is 30,000 to 200,000 per cm, and no gap is given where it ends well below the cells' lowest transitions. The index is at 633 nm, from ε∞ in a finite field, with that spectrum's dispersion.", "check_against_measurements": {"summary": "Against measurements on dense films and bulk glasses of oxides and oxynitrides, this method's mean error, and its root-mean-square error in a change, were: density 1% low and 5% (45 cases); Young's modulus 18% low and 21% (29 cases); index 1% high and 3% (34 cases); dielectric constant κ 3% low and 37% (76 cases); Tauc gap 13% low and 23% (31 cases, and 1 with no value). Over amorphous materials of all sorts, they were 1% high and 2% for 50 bond lengths, and 1% high and 13% for 53 coordination numbers. No formation energy or thermal conductivity was compared.", "properties": {"density": {"bar": "met", "least_change_taken_as_resolved": "12%"}, "Young's modulus": {"bar": "missed, with an error in a change of 21% (23% among films), against a bar of 11% and 64% for predicting no change", "least_change_taken_as_resolved": "26%"}, "refractive index": {"bar": "missed, with an error in a change of 4.1% among films, against a bar of 3.5% and 19% for predicting no change", "least_change_taken_as_resolved": "7%"}, "dielectric constant κ": {"bar": "missed, with an error in a change of 37% (45% among films), against a bar of 15% and 90% for predicting no change", "least_change_taken_as_resolved": "57%"}, "Tauc gap": {"bar": "missed, with an error in a change of 23%, against a bar of 9% and 39% for predicting no change", "least_change_taken_as_resolved": "26%"}, "mean bond length": {"bar": "missed, with an error in a change of 2.7% among films, against a bar of 2% and 22% for predicting no change", "least_change_taken_as_resolved": "4%"}, "mean coordination number": {"bar": "missed, with an error in a change of 13% (15% among films), against a bar of 10% and 69% for predicting no change", "least_change_taken_as_resolved": "17%"}}}, "atoms_in_the_cell": {"Al": 9, "Hf": 16, "O": 62, "Y": 11}, "density_g_per_cm3": 6.81, "youngs_modulus_gpa": 126.746, "mean_coordination": 5.917, "mean_bond_length_angstrom": 2.112, "formation_energy_ev_per_atom": -3.651, "bulk_modulus_gpa": 110.201, "shear_modulus_gpa": 48.439, "failures": [], "structure_from_the_learned_potential": {"cubic_cell_side_angstrom": 10.779, "positions_angstrom": {"Al": [[3.03, 7.933, 7.822], [10.009, 3.581, 7.669], [4.051, 3.304, 6.057], [0.917, 1.364, 6.369], [8.604, 0.287, 6.75], [9.14, 8.295, 5.095], [1.016, 5.868, 8.992], [9.414, 8.346, 1.968], [1.637, 3.866, 6.563]], "Hf": [[0.521, 9.514, 7.854], [6.557, 10.726, 2.138], [2.756, 3.791, 0.676], [4.21, 8.752, 4.662], [1.076, 9.192, 0.522], [8.384, 9.717, 10.052], [6.05, 4.796, 0.77], [0.92, 1.783, 9.866], [8.736, 5.439, 3.886], [6.627, 7.416, 2.672], [9.955, 0.537, 2.419], [1.17, 9.825, 4.302], [6.542, 9.121, 7.494], [6.922, 3.103, 7.217], [6.07, 5.862, 5.514], [4.344, 5.209, 8.797]], "O": [[8.104, 1.065, 2.901], [6.814, 5.19, 2.747], [8.745, 6.736, 2.269], [7.883, 1.745, 6.157], [6.102, 5.665, 9.741], [8.23, 4.759, 0.177], [5.778, 9.205, 3.327], [4.912, 6.886, 4.019], [3.209, 4.372, 7.243], [9.769, 9.807, 0.928], [6.704, 7.187, 7.023], [4.968, 4.052, 4.788], [4.501, 3.692, 10.159], [0.722, 10.519, 9.795], [2.487, 2.437, 5.65], [1.749, 1.714, 8.007], [7.541, 7.196, 4.555], [2.562, 9.508, 8.349], [4.23, 4.829, 1.674], [8.125, 9.479, 6.036], [9.862, 4.122, 2.958], [2.132, 7.982, 3.89], [9.803, 8.77, 8.931], [1.625, 5.129, 2.0], [1.65, 4.847, 5.069], [0.161, 7.608, 1.287], [5.068, 9.694, 6.21], [2.858, 1.702, 10.751], [5.324, 1.196, 3.134], [0.043, 2.92, 6.199], [5.013, 2.141, 6.981], [2.543, 5.502, 9.833], [1.787, 10.576, 6.121], [9.913, 6.608, 4.98], [1.252, 10.335, 2.139], [0.054, 8.771, 5.863], [10.259, 6.123, 9.746], [0.883, 3.67, 10.671], [1.356, 7.304, 7.926], [7.613, 8.88, 1.54], [4.938, 10.582, 0.861], [7.04, 8.36, 9.507], [3.352, 7.605, 6.159], [10.287, 1.687, 0.904], [5.684, 4.789, 7.21], [6.427, 2.848, 1.164], [9.776, 9.194, 3.54], [0.594, 4.737, 7.724], [4.299, 7.292, 8.757], [7.849, 10.582, 8.291], [6.925, 2.501, 9.06], [2.871, 8.362, 0.671], [0.315, 0.999, 4.083], [5.155, 10.346, 8.803], [8.486, 4.416, 7.73], [2.589, 2.658, 2.388], [5.36, 7.085, 1.183], [9.938, 2.433, 8.988], [7.417, 0.498, 0.204], [10.314, 0.363, 7.054], [3.153, 10.311, 4.009], [7.519, 4.439, 5.182]], "Y": [[3.347, 0.715, 2.169], [6.441, 2.979, 3.507], [8.105, 6.154, 9.048], [8.435, 2.582, 10.675], [4.846, 8.649, 10.421], [3.659, 0.387, 7.275], [10.398, 5.37, 1.001], [3.166, 6.656, 2.213], [1.063, 3.364, 3.666], [5.323, 1.486, 10.127], [1.253, 6.812, 5.625]]}}, "structure_relaxed_by_dft": {"cubic_cell_side_angstrom": 10.731, "positions_angstrom": {"Al": [[3.023, 7.926, 7.808], [9.953, 3.571, 7.607], [4.045, 3.302, 6.029], [0.818, 1.314, 6.14], [8.526, 0.293, 6.685], [9.089, 8.231, 5.078], [1.024, 5.819, 8.986], [9.382, 8.328, 1.955], [1.65, 3.7, 6.643]], "Hf": [[0.505, 9.472, 7.795], [6.537, 10.692, 2.12], [2.745, 3.762, 0.676], [4.202, 8.704, 4.642], [1.062, 9.183, 0.491], [8.359, 9.693, 9.996], [6.026, 4.769, 0.775], [0.905, 1.816, 9.766], [8.704, 5.39, 3.877], [6.61, 7.374, 2.649], [9.962, 0.569, 2.429], [1.152, 9.691, 4.284], [6.492, 9.084, 7.47], [6.892, 3.117, 7.17], [6.036, 5.836, 5.473], [4.34, 5.205, 8.774]], "O": [[8.093, 1.076, 2.867], [6.796, 5.171, 2.755], [8.731, 6.715, 2.271], [7.792, 1.734, 6.068], [6.092, 5.643, 9.698], [8.184, 4.747, 0.21], [5.741, 9.158, 3.284], [4.893, 6.845, 3.984], [3.207, 4.304, 7.272], [9.733, 9.806, 0.936], [6.669, 7.157, 6.988], [4.973, 4.031, 4.766], [4.491, 3.688, 10.13], [0.654, 10.513, 9.716], [2.527, 2.367, 5.588], [1.661, 1.848, 7.863], [7.516, 7.162, 4.534], [2.531, 9.5, 8.323], [4.203, 4.781, 1.701], [8.069, 9.422, 5.999], [9.805, 4.061, 2.943], [2.12, 7.892, 3.895], [9.748, 8.692, 8.887], [1.605, 5.09, 2.023], [1.724, 4.764, 5.134], [0.172, 7.599, 1.265], [5.044, 9.67, 6.168], [2.835, 1.702, 10.647], [5.304, 1.171, 3.154], [0.005, 2.924, 6.112], [4.997, 2.145, 6.984], [2.558, 5.529, 9.847], [1.748, 10.479, 6.101], [9.877, 6.54, 4.984], [1.219, 10.294, 2.155], [0.034, 8.685, 5.848], [10.21, 6.094, 9.71], [0.879, 3.702, 10.57], [1.366, 7.271, 7.936], [7.593, 8.845, 1.518], [4.933, 10.574, 0.846], [7.004, 8.341, 9.472], [3.356, 7.563, 6.152], [10.293, 1.705, 0.903], [5.648, 4.778, 7.174], [6.398, 2.815, 1.182], [9.746, 9.146, 3.534], [0.602, 4.696, 7.707], [4.303, 7.289, 8.728], [7.805, 10.555, 8.243], [6.91, 2.542, 9.026], [2.876, 8.42, 0.727], [0.333, 0.988, 4.177], [5.116, 10.301, 8.745], [8.452, 4.434, 7.671], [2.533, 2.603, 2.351], [5.343, 7.022, 1.164], [9.849, 2.424, 8.929], [7.386, 0.509, 0.184], [10.233, 0.351, 6.972], [3.126, 10.24, 4.001], [7.496, 4.412, 5.181]], "Y": [[3.336, 0.678, 2.169], [6.461, 2.929, 3.514], [8.084, 6.16, 9.004], [8.4, 2.575, 10.663], [4.838, 8.635, 10.394], [3.616, 0.415, 7.176], [10.341, 5.357, 1.007], [3.152, 6.622, 2.196], [1.085, 3.389, 3.676], [5.296, 1.49, 10.032], [1.257, 6.699, 5.675]]}}, "run_times": ["melt and quench on the learned potential PET-MAD-S 1.6 (with VASP's single points, to correct its pressure), 6 runs (98 to 103 atoms): 6,679 to 9,343 s each on 4 vCPUs (AMD EPYC).", "r²SCAN+rVV10 relaxation in VASP, 6 runs (98 to 103 atoms): 365 to 808 s each on 16 vCPUs (AMD EPYC, Intel Xeon).", "r²SCAN response to a field in VASP, 4 runs (98 atoms): 866 to 1,777 s each on 16 vCPUs (AMD EPYC, Intel Xeon).", "r²SCAN+rVV10 force constants in VASP, 4 runs (98 atoms): 633 to 809 s each on 16 vCPUs (AMD EPYC).", "r²SCAN+rVV10 elastic constants in VASP, 6 runs (98 to 103 atoms): 913 to 1,233 s each on 16 vCPUs (AMD EPYC, Intel Xeon).", "HSE06 levels in VASP, 4 runs (98 atoms): 189 to 219 s each on 16 vCPUs (AMD EPYC, Intel Xeon).", "r²SCAN optical spectrum in VASP, 4 runs (98 atoms): 614 to 859 s each on 16 vCPUs (AMD EPYC)."]}